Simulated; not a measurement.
{"formula": "Cu4Ge3SiO12", "space_group": "Pmm2", "property": "one free layer's structure and bands, and the energy to peel it off the crystal", "method": {"name": "r²SCAN+rVV10, with HSE06 for the gap that is marked so", "program": "dft", "known_error": "Layers with moments or a Hubbard U are all but untested against measurement, and in our tests of r²SCAN+rVV10 on others its exfoliation energies lay within the wide scatter of measurements for three crystals and 35% under the one measurement for a fourth, the gaps of 11 monolayers were on average a fifth narrower than tunnelling spectra give on a substrate (which itself narrows them), and the ionisation energies of three dichalcogenides were within 0.15 eV of the usual values on a substrate, so that with the narrow gaps their affinities came out 0.4 to 0.6 eV too large, while wide-gap BN's ionisation energy was 1.5 eV too small. Those tests were all without HSE06."}, "notes": ["Energies are for each Å² that the layer has in the crystal.", "The gap is called direct or indirect in the zone of the layer's magnetic cell.", "X lies along the layer's a, and Y along its b.", "The layer is polar, so its ionisation energies and affinities are for its lower face and then its upper one, by the heights in its structure.", "The layer's values leave out spin–orbit coupling.", "The free layer keeps the order of spins that it has within the crystal, and no other was tried.", "The layer was relaxed with about 14 Å of vacuum between its images, keeping its symmetry, and wasn't tested for distortions or unstable vibrations. Its cell is converged to about 0.3% by its stress, with any steps made between relaxations in fixed cells.", "The space group and the ground state are the bulk crystal's, as are the sizes of the errors in the later notes, though their warnings about the method hold for the layer too.", "The remaining notes are on the crystal's structure and ground state.", "Without a U, the gap in r²SCAN+rVV10 of a compound with moments on an open d shell can be several times too narrow.", "r²SCAN+rVV10 can choose the wrong magnetic order, or give one to a crystal that really has none."], "caution": "Some of these results are doubtful; see the notes after them.", "structure": {"free_layer": {"layer_group_in_its_standard_setting": "pmm2", "cell": {"a": 5.803, "b": 15.574, "gamma": 90.0}, "columns": ["element", "x", "y", "height_Å", "moment_within_its_sphere_μB"], "atoms": [["Cu", 0.0, 0.3932, -0.191, 0.67], ["Cu", 0.0, 0.6068, -0.191, -0.67], ["Cu", 0.5, 0.3932, -0.191, -0.67], ["Cu", 0.5, 0.6068, -0.191, 0.67], ["Cu", 0.0, 0.1611, 2.348, -0.69], ["Cu", 0.0, 0.8388, 2.348, 0.69], ["Cu", 0.5, 0.1611, 2.348, 0.69], ["Cu", 0.5, 0.8388, 2.348, -0.69], ["Ge", 0.25, 0.5, -2.485, 0.0], ["Ge", 0.75, 0.5, -2.485, 0.0], ["Ge", 0.25, 0.3472, 2.721, 0.0], ["Ge", 0.25, 0.6529, 2.721, 0.0], ["Ge", 0.75, 0.3472, 2.721, 0.0], ["Ge", 0.75, 0.6529, 2.721, 0.0], ["Si", 0.25, 0.0, 0.966, 0.0], ["Si", 0.75, 0.0, 0.966, 0.0], ["O", 0.0, 0.5, -3.465, 0.0], ["O", 0.5, 0.5, -3.465, 0.0], ["O", 0.25, 0.4092, -1.432, 0.0], ["O", 0.25, 0.5908, -1.432, 0.0], ["O", 0.75, 0.4092, -1.432, 0.0], ["O", 0.75, 0.5908, -1.432, 0.0], ["O", 0.0, 0.0, 0.16, 0.0], ["O", 0.5, 0.0, 0.16, 0.0], ["O", 0.25, 0.3753, 1.018, 0.0], ["O", 0.25, 0.6247, 1.018, 0.0], ["O", 0.75, 0.3753, 1.018, 0.0], ["O", 0.75, 0.6247, 1.018, 0.0], ["O", 0.25, 0.087, 1.868, 0.0], ["O", 0.25, 0.913, 1.868, 0.0], ["O", 0.75, 0.087, 1.868, 0.0], ["O", 0.75, 0.913, 1.868, 0.0], ["O", 0.25, 0.2348, 2.857, 0.0], ["O", 0.25, 0.7652, 2.857, 0.0], ["O", 0.75, 0.2348, 2.857, 0.0], ["O", 0.75, 0.7652, 2.857, 0.0], ["O", 0.0, 0.3881, 3.465, 0.0], ["O", 0.0, 0.6119, 3.465, 0.0], ["O", 0.5, 0.3881, 3.465, 0.0], ["O", 0.5, 0.6119, 3.465, 0.0]], "relaxed_in": "r²SCAN+rVV10"}, "bulk_crystal": {"cell": {"a": 2.917, "b": 16.569, "c": 4.795}, "sites": [["Cu", "2g", 0, 0.1254, 0], ["Cu", "2g", 0, 0.3768, 0.0041], ["Ge", "1c", 0.5, 0, 0.4341], ["Ge", "2h", 0.5, 0.2514, 0.5687], ["Si", "1d", 0.5, 0.5, 0.4133], ["O", "1a", 0, 0, 0.6448], ["O", "1b", 0, 0.5, 0.5857], ["O", "2g", 0, 0.252, 0.3577], ["O", "2h", 0.5, 0.0858, 0.2228], ["O", "2h", 0.5, 0.165, 0.777], ["O", "2h", 0.5, 0.3365, 0.7823], ["O", "2h", 0.5, 0.4193, 0.2214]], "relaxed_in": "r²SCAN+rVV10", "starting_structure": "a calculated one from the Materials Project"}}, "values": {"exfoliation_energy_meV_per_Å2": 42.7, "exfoliation_energy_meV_per_atom": 103, "layer_band_gap_eV": 1.72, "layer_gap_is_direct": false, "layer_least_direct_gap_eV": 1.96, "layer_valence_top_at": "Y", "layer_conduction_bottom_at": "a point near S", "layer_band_gap_hse06_eV": 4.11, "layer_ionisation_energy_eV": [6.87, 6.7], "layer_electron_affinity_eV": [5.15, 4.99], "layer_step_in_vacuum_level_eV": 0.16, "layer_magnetic_order": "antiferromagnetic", "layer_thickness_between_outermost_nuclei_Å": 6.93, "layer_strain_when_freed_percent": {"least": -6.0, "greatest": -0.5}, "layer_spacing_in_the_crystal_Å": 4.8, "shortest_contact_between_layers_Å": 2.67}, "ground_state": {"method": "r²SCAN+rVV10", "program": "dft", "energy_above_hull_meV_per_atom": 64, "magnetic_order": "antiferromagnetic"}, "notes_on_the_results": {"notes": ["The layer changes its shape when it's freed, with atoms moving by up to 2.3 Å.", "Where the edges lie is less sure than the gap, since other valleys may come close.", "In HSE06, by the DFT code, at the same positions and without spin–orbit coupling or a dipole correction, the layer's gap is 4.11 eV. The crystal's gap in HSE06 is 4.11 eV.", "The cell given is the layer's magnetic one, with 2 times the area of its chemical cell.", "The shortest contact between the crystal's layers is Cu–O, which may be partly a chemical bond, unlike those in the van der Waals crystals of our tests.", "The longer bonds between the layers would make the crystal count as three-dimensional if all were about 0.1 Å shorter, so calling it layered says little about how firmly the layers hold."]}, "run_times": {"this_property": ["r²SCAN+rVV10 single point, 12 runs (40 atoms, spin-polarised): from 25 s to 34 s (both of those: 48 k-points) on 16 vCPUs (AMD EPYC), summing to 6.0 min.", "r²SCAN+rVV10 relaxation in a fixed cell, 9 runs (40 atoms, 8 k-points, spin-polarised, cell with vacuum): from 44 s (5 steps) to 2.1 min (15 steps) on 16 vCPUs (AMD EPYC), summing to 9.8 min.", "r²SCAN+rVV10 single point with band energies, 6 runs (40 atoms, 8 k-points, spin-polarised, cell with vacuum): from 66 s (bands at 7 k-points) to 5.3 min (bands at 55 k-points) on 16 vCPUs (AMD EPYC), summing to 14 min.", "HSE06 single point with band energies, 2 runs (40 atoms, bands at 3 k-points, spin-polarised): 52 s (18 k-points) and 3.0 min (4 k-points, cell with vacuum) on 32 vCPUs (AMD EPYC).", "Together these used 10 vCPU-hours."]}}